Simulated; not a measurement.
{"formula": "CaGe2O5", "space_group": "C2/c", "property": "point defect", "of": {"defect": "N on O's site", "site": ["O", "8f", 0.1934, 0.44, 0.9267]}, "method": {"name": "r²SCAN supercell at one k-point, searched from several starting structures in PBEsol, corrected for its size, and set against HSE06's band edges", "program": "VASP 6.6.1, with our DFT code for the band edges and the permittivity, and pydefect 0.10.1 for the correction", "known_error": "Twenty-four acceptors' levels were 0.26 eV from measured ones on average, and mostly too deep; formation energies were 0.5 eV off for Schottky and Frenkel pairs, nearly all in halides, and a like calculation of neutral oxygen vacancies was 0.8 eV off."}, "notes": ["N₂ and O₂ are taken as no richer than at 1000 K and 1 bar, and all else is at 0 K.", "The remaining notes are on the crystal's structure and ground state.", "A measured crystal that otherwise matches it is reported with a distortion to a lower symmetry, which the calculated one lacks.", "The gap in r²SCAN is typically 20 to 30% too narrow, by our tests."], "caution": "Some of these results are doubtful; see the notes after them.", "values": {"host_band_gap_eV": 4.63, "stable_charges": null, "transition_levels": [{"charges": "+3/+2", "above_valence_band_eV": 0.55, "below_conduction_band_eV": 4.07}, {"charges": "+2/+1", "above_valence_band_eV": null, "below_conduction_band_eV": null}, {"charges": "+1/0", "above_valence_band_eV": null, "below_conduction_band_eV": null}, {"charges": "0/-1", "above_valence_band_eV": 2.12, "below_conduction_band_eV": 2.51}], "formation_energy_with_fermi_level_at_valence_band_top_eV": {"+3": -0.01, "+2": 0.54, "+1": null, "0": 3.1, "-1": 5.21}, "formation_energy_with_fermi_level_in_mid_gap_eV": 2.9, "growth_for_these_energies": {"favours_the_defect": "most", "chemical_potentials_from_elements_at_0_K_eV": {"N": -1.03, "O": -2.79}, "in_equilibrium_with": ["elemental Ge", "N₂ gas at 1000 K and 1 bar", "solid CaGeO₃ from the Materials Project"]}, "unpaired_electrons": {"+3": 0, "+2": 1, "+1": 0, "0": 1, "-1": 0}, "capture_of_a_carrier": {"charge_before": 0, "captures": "electron", "zero_phonon_line_eV": 2.51, "relaxation_energy_eV": 1.39, "mean_phonon_energy_meV": 57, "huang_rhys_factor": 24.4, "classical_barrier_to_nonradiative_capture_eV": 0.23, "emission_peak_if_radiative_eV": 1.12, "emission_width_at_300_K_eV": 0.74}}, "structure": {"cell": {"a": 6.558, "b": 8.786, "c": 6.887, "beta": 113.21}, "sites": [["Ca", "4e", 0, 0.3291, 0.25], ["Ge", "4a", 0, 0, 0], ["Ge", "4e", 0, 0.685, 0.25], ["O", "4e", 0, 0.0689, 0.25], ["O", "8f", 0.1055, 0.202, 0.6017], ["O", "8f", 0.1934, 0.44, 0.9267]], "relaxed_in": "r²SCAN", "starting_structure": "a calculated one from the Materials Project"}, "ground_state": {"method": "r²SCAN", "program": "our DFT code", "energy_above_hull_meV_per_atom": 0, "magnetic_order": "none"}, "notes_on_the_results": {"notes": ["Charges from +3 to −1 were calculated, in a supercell of 80 atoms whose images lie 9.8 Å apart. There, at one mean-value k-point, away from Γ, VASP relaxed 19 defect structures with PBEsol, and then, with r²SCAN, the best at each charge that the defect held. A relaxation stops, often at its first step in the second functional, once it is predicted to gain under 4 meV more in the first or 8 meV in the second, and that gain is counted. One that runs out of steps may have up to 50 meV left. The size correction (after Kumagai and Oba) uses a static permittivity of 10.7 to 12.2 by axis. Of three sites it is on the one that is lowest at a charge of −1, by 0.01 and 0.78 eV in PBEsol. Its other charges were started only there, and on another site its levels may differ.", "Aligned by the mean electrostatic potential, HSE06's valence-band top lies 0.84 eV below r²SCAN's, and its conduction-band bottom 0.33 eV above r²SCAN's, whose gap is 3.46 eV with the supercell's settings. Unless it is said below, a deep level stays put while those edges move, so its depth changes by that edge's shift.", "At a charge of −1, it has 2 Ge at 1.77 to 1.87 Å and 1 Ca at 2.49 Å, where O had 2 Ge at 1.75 to 1.94 Å and 1 Ca at 2.45 Å. At a charge of 0, with one unpaired electron and 77% of the atoms' spin on one N, it has 2 Ge at 1.82 to 1.93 Å and 1 Ca at 2.43 Å, where O had 2 Ge at 1.75 to 1.94 Å and 1 Ca at 2.45 Å. At a charge of +2, with one unpaired electron and 89% of the atoms' spin on one N and one O, it has 1 O at 1.33 Å, 2 Ge at 1.92 to 1.95 Å and 1 Ca at 2.62 Å, where O had 2 Ge at 1.75 to 1.94 Å and 1 Ca at 2.45 Å, and lies 0.3 Å off the site, and one O atom has moved 2.0 Å towards the defect's site. At a charge of +3, it has 1 O at 1.25 Å and 1 Ge at 2.06 Å, where O had 2 Ge at 1.75 to 1.94 Å and 1 Ca at 2.45 Å (of which 1 Ca is now 2.75 Å away and 1 Ge is now 2.00 Å away), and lies 0.3 Å off the site, and one O atom has moved 2.1 Å towards the defect's site.", "At a charge of +1 it or the atoms near it can rearrange, but the best such structure that was found misses being stable by 0.10 eV where it comes nearest: it has 1 O at 1.52 Å, 2 Ge at 1.88 Å and 1 Ca at 2.47 Å, where O had 2 Ge at 1.75 to 1.94 Å and 1 Ca at 2.45 Å, and lies 1.0 Å off the site.", "At a charge of 0 the defect can capture an electron from the conduction-band bottom, which frees 2.51 eV. The atoms then move, by 3.1 amu^½ Å in mass-weighted distance, and give 1.39 eV to phonons, so the emission peaks at 1.12 eV. Of that relaxation, 0.41 eV is the correction for the cell's size, mostly for the ions' polarisation beyond it. The motion and its forces are only those within the cell. By the forces that set off that motion, the phonons' mean energy is 57 meV, and so the Huang–Rhys factor is 24. That makes the band 0.66 eV wide at half its height in the cold, and 0.74 eV at 300 K. The two states' parabolas cross 0.23 eV up, which is the classical barrier to capture without light. Any error in HSE06's gap passes into these energies. Stiff modes rule the phonons' mean energy, so the Huang–Rhys factor is a lower bound. In our tests in GaN, this method's emission peaks were 0.15 to 0.9 eV too low.", "The closed shell at a charge of +1 came out unstable beside a stable open one, from whose structure it wasn't started. So a lower form or spin of it may have been missed, and its energy and levels aren't settled.", "These numbers aren't settled, and are only for information. The charges that came out stable are +3, +2, 0 and −1. With the Fermi level at the valence-band top, the formation energy came out at 1.92 eV at a charge of +1. Counted from the valence-band top, the runs put the level (+2/0) at 1.28 eV.", "The level (+3/+2) lies inside r²SCAN's own valence band, and would leave the gap if it moved with that edge to HSE06's. By this method, the last hole at a charge of +3 is bound hardly more deeply, if at all, than one that traps itself in the perfect crystal, which gains 0.87 eV with its self-interaction avoided. So it may belong or pass to the host, and that charge may not be stable. Only the nearest neighbours are listed, so longer bonds may be left out. HSE06 often makes so wide a gap too narrow, by a few tenths of an eV or, in the widest, by over 2 eV, so levels may lie further from one edge or both than is given, and one just inside the true gap may be missed. The edges' error also passes into the formation energies of charged states, and of those with a shallow or localised carrier.", "Another form of this crystal is 2 meV per atom lower, so this one may be unstable to a distortion that this supercell can't hold."]}, "run_times": {"this_property": ["Our DFT code, r²SCAN single point (16 atoms, 48 k-points): 11 s on 4 vCPUs (Intel Xeon).", "Our DFT code, HSE06 single point with band energies (16 atoms, 30 k-points, bands at 1 k-point): 35 s on 16 vCPUs (Intel Xeon).", "Our DFT code, r²SCAN single point with band energies (16 atoms, 135 k-points, bands at 4 k-points): 22 s on 4 vCPUs (Intel Xeon).", "Our DFT code, r²SCAN DFPT Γ-point phonons, permittivity and Born charges with their ground state (16 atoms, 48 k-points, further k-points of its own for the field's response): 35 s on 16 vCPUs (AMD EPYC).", "pydefect, finite-size charge corrections, 22 runs: 2 to 3 s each on 4 vCPUs, summing to 51 s.", "Its runs, timed or not, include those on the perfect crystal, and any on an element, but not those behind its hull of competing phases."]}}